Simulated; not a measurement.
{"formula": "PtAuF6", "space_group": "P-1", "property": "Bader charges", "method": {"name": "r²SCAN, with Bader's analysis of the density", "program": "our DFT code", "known_error": "In our tests on over 100 crystals, our DFT code's and VASP's mean charges of an element differed by 0.01 e in the median, and by about 0.3 e at most, in perchlorates, where our DFT code's match a calculation with all the electrons."}, "notes": ["A Bader charge is not an oxidation state: in a salt it's usually smaller, and in an alloy it also counts how the atoms share the space.", "Our own script averages the atoms' charges, and gives any maximum of the density on a bond between two like atoms of a non-metal or metalloid to those atoms.", "The values leave out spin–orbit coupling.", "The remaining notes are on the crystal's structure and ground state.", "r²SCAN can choose the wrong magnetic order, or give one to a crystal that really has none."], "caution": "The crystal's structure or ground state is in some doubt; see the notes after the results.", "values": {"mean_charges_e": {"Pt": 2.04, "Au": 1.3, "F": -0.56}, "mean_basin_volumes_Å3": {"Pt": 12.2, "Au": 18.5, "F": 13.4}}, "structure": {"cell": {"a": 4.901, "b": 5.062, "c": 5.364, "alpha": 92.19, "beta": 108.13, "gamma": 115.92}, "sites": [["Pt", "1a", 0, 0, 0], ["Au", "1g", 0, 0.5, 0.5], ["F", "2i", 0.1529, 0.7579, 0.2193], ["F", "2i", 0.1948, 0.9346, 0.7536], ["F", "2i", 0.3928, 0.3538, 0.2236]], "relaxed_in": "r²SCAN", "starting_structure": "a calculated one from the Open Quantum Materials Database"}, "ground_state": {"method": "r²SCAN", "program": "our DFT code", "energy_above_hull_meV_per_atom": 8, "magnetic_order": "antiferromagnetic"}, "notes_on_the_results": {"notes": ["The remaining notes are on the crystal's structure and ground state.", "The crystal's relaxation began in space group R-3 with 8 atoms in the primitive cell, and didn't keep that symmetry.", "The crystal lies 8 meV per atom above another structure of this formula, one built by analogy with a form of CuPtF₆, in space group P-1 too but with its atoms arranged differently.", "Without a U, the gap in r²SCAN of a compound with moments on an open d shell can be several times too narrow."]}, "run_times": {"this_property": ["Our DFT code, r²SCAN single point with Bader charges (16 atoms, 256 k-points, spin-polarised): 34 s on 16 vCPUs (AMD EPYC)."]}}